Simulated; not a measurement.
{"formula": "CrB", "space_group": "I4_1/amd", "property": "relaxed structure and formation energy", "method": {"name": "r²SCAN", "program": "dft", "known_error": "On magnetic metals in our tests, it missed measured formation enthalpies by 0.08 eV per atom and volumes by 2% on average."}, "notes": ["A learned potential took the relaxation's first steps, and DFT finished it. No distortion of lower symmetry was looked for, except any that an order of spins or orbitals brings, so the crystal may be unstable against one.", "The hull is built from a list of measured and predicted phases of these elements, in the same method. Most of those were relaxed by a learned potential and then loosely by DFT, which in a few left the potential's cell as it was.", "In our tests the cohesive energies of 22 transition metals missed by 0.4 eV per atom on average, and a compound carries its elements' errors in proportion.", "The states at the Fermi level are averaged over about 0.1 eV.", "r²SCAN puts the magnetic metals Cr, Fe and Co too low in energy beside many of their compounds, so one that has been made can seem unstable, most of all where that element is among its competing phases. In our tests, the formation energies of CoSb, Co₂P, Zr₂Co, HfCo₂, FeGe, FeSi and Cr₃Si lay about 0.1 to 0.2 eV per atom above measured ones, but those of Pt's alloys with Cr or Fe (CrPt₃, FePt, FePt₃ and Fe₃Pt) lay about as far below."], "caution": "Some of these results are doubtful; see the notes after them.", "structure": {"origin_choice": 2, "cell": {"a": 2.907, "c": 15.594}, "sites": [["Cr", "8e", 0, 0.25, 0.0724], ["B", "8e", 0, 0.25, 0.2174]], "relaxed_in": "r²SCAN", "before_relaxation": {"source": "a calculated one from the Materials Project", "space_group": "I4_1/amd", "origin_choice": 2, "cell": {"a": 2.9, "c": 15.603}, "sites": [["Cr", "8e", 0, 0.25, 0.0726], ["B", "8e", 0, 0.25, 0.2173]]}}, "values": {"formation_energy_eV_per_atom": -0.424, "energy_above_hull_meV_per_atom": 0, "cohesive_energy_eV_per_atom": 5.26, "band_gap_eV": 0.0, "states_at_fermi_level_per_eV_per_atom": 0.47, "unenhanced_sommerfeld_coefficient_mJ_per_K2_per_mol_of_atoms": 1.12, "density_g_per_cm3": 6.33, "volume_Å3_per_atom": 8.24, "magnetic_order": "antiferromagnetic", "kind_of_order_is_decided_in_this_method": false, "net_moment_μB_per_formula_unit": 0.0, "dimensions_of_bonding": 3, "is_polar": false, "nearest_neighbours_Å": {"B–B": 1.77, "Cr–B": 2.15}, "neighbours": {"Cr": "7 B (4 at 2.15, 2 at 2.19 and 1 at 2.26 Å) and 10 Cr (4 at 2.63, 2 at 2.69 and 4 at 2.91 Å)", "B": "2 B at 1.77 Å (110° apart) and 7 Cr (4 at 2.15, 2 at 2.19 and 1 at 2.26 Å)"}, "lowest_mixture_of_other_formulas": [{"formula": "Cr5B6", "space_group": "Cmmm", "share_of_atoms": 0.688, "formation_energy_eV_per_atom": -0.391, "structure_is_by_analogy": true}, {"formula": "Cr3B2", "space_group": "P4/mbm", "share_of_atoms": 0.312, "formation_energy_eV_per_atom": -0.305, "structure_is_by_analogy": true}], "energy_above_that_mixture_meV_per_atom": -60}, "measured": ["Measured on CrB (orthorhombic, Bf type, Cmcm): band gap 0 eV (metallic, no gap).", "Measured: density 6.14 g/cm³ (tetragonal).", "Measured: density 6200 kg/m³ (tetragonal).", "Measured on CrB (orthorhombic, Cmcm): formation enthalpy -78.9 kJ/mol (298 K).", "Measured on CrB (Cmcm): formation enthalpy -75.3 kJ/mol (298.15 K).", "Measured on CrB (orthorhombic, Cmcm): formation enthalpy -75.4 kJ/mol, or -0.391 eV/atom.", "Measured on CrB (Cmcm): volume 8.55 Å³/atom (diffraction).", "Measured on CrB (Cmcm): volume 8.50 Å³/atom (diffraction)."], "notes_on_the_results": {"notes": ["The formation energy is relative to antiferromagnetic bcc Cr and α-rhombohedral B.", "Another structure of this formula, a measured one (COD 9008948) in space group Cmcm, lies 7 meV per atom above the crystal.", "The relaxed crystal is itself among the listed phases, one from the Materials Project, and the Materials Project or the COD lists a sample in its space group.", "The magnetic order is undecided, since the lowest states are too close to rank with confidence. DFT often gives a metal weak moments that the real one lacks, so this one's may not be real."]}, "run_times": {"relaxation_and_ground_state": ["r²SCAN single point, 16 runs: from 3 s (8 atoms, 784 k-points, light settings) to 3.2 min (16 atoms, 392 k-points, spin-polarised, light settings) on 4 vCPUs, summing to 12 min.", "r²SCAN single point, 6 runs (16 atoms, spin-polarised): from 12 s (400 k-points, light settings) to 96 s (800 k-points) on 16 vCPUs, summing to 3.6 min.", "r²SCAN relaxation (8 atoms, 675 k-points, 6 steps): 32 s on 4 vCPUs (Intel Xeon).", "r²SCAN relaxation, 5 runs (spin-polarised): from 50 s (8 atoms, 576 k-points, 10 steps) to 3.3 min (16 atoms, 800 k-points, 4 steps) on 16 vCPUs, summing to 8.8 min.", "r²SCAN single point with band energies (16 atoms, 800 k-points, bands at 442 k-points, spin-polarised): 2.4 min on 16 vCPUs (Intel Xeon).", "Together these used 4.8 vCPU-hours."]}}